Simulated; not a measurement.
{"step": "HfBr4* + H* → HfBr3* + HBr*", "face": "HfN(100)", "about": "Part of a network of reactions for the thermal atomic layer deposition of HfN on itself. The slab was cut from the crystal at rev-vdW-DF2's lattice (a = 4.529 Å), and is 6.9 Å thick, with its lowest 50% of atoms held and Hf and N outermost. In rev-vdW-DF2 it had the lowest surface energy of 6 endings with the film's own formula, of 6 low-index faces that aren't polar, each in its smallest cell. In rev-vdW-DF2's tests of this slab with Cl, CO and an adatom, a finer k-mesh than the energies' moved an energy of adsorption by up to 0.02 eV (1.1%), a wider cell (where the site was the same) by 0.01 eV (0.6%), and more held layers by 0.07 eV (3.0%), where the percentages are of those energies' mean size. Its low work function can bring the program's warning of density in the vacuum, but 7.5 Å more vacuum moved the energies of NH₃, NH₂ and Br by at most 0.001 eV (0.1% of their binding). Vibrations are taken on a rigid slab, so by the reduced mass the stretch of a bond to one of its N, other than H's, can be a quarter or more too low.", "method": "Plane-wave PAW DFT in our DFT code. rev-vdW-DF2 made the structures and vibrations, from starts that learned potentials proposed, and r²SCAN+rVV10, optB88-vdW and RPBE are single points on those structures. optB88-vdW is close kin to rev-vdW-DF2, so their agreement shows little, and RPBE has no dispersion, so it binds large fragments too weakly. A star marks what is adsorbed. Each fragment is alone in its cell on a clean face, where a film that grows is crowded and rough. Energies are electronic, with no zero-point energy unless they say so. The slab is Hf40N40, with its lowest 40 atoms held, in a cell of 1.03 nm² by 25 Å, with a dipole correction. Its k-mesh is 2×2 shifted for structures and 3×3 for energies, which are extrapolated from a Gaussian smearing of 0.2 eV. Each energy had a search for lower electronic states. rev-vdW-DF2's also tested for a magnet, and the other methods have spin only where it found one. Wavenumbers are with the slab held still, so by the reduced mass the stretch of a bond to one of its atoms is too low, by up to about half where that atom is much the lighter. Reactants and products are each at their lowest found, and apart, from runs that aren't among those timed here. For a metal complex that any cycle doses, a whole silane, H2, O2, O3 and N2O, that is only among the forms in which it lands from the gas. Atoms count as bonded within 1.22 times the sum of their covalent radii plus 0.1 Å, and hollows of different stacking aren't told apart.", "search": "The learned potential PET-MAD began 18 scans and 40 guesses with the bonds half made, and refined the lowest, which it also tried at 24 other places. Another learned potential climbed from 32 copies of the lowest tops. DFT tried 3 of the lowest paths, and a lower one may exist. Moves between sites and conformers are taken to be faster than the step. One calculator jumped between all these structures, which is the likely cause of any warning on its trajectory's energy.", "known_errors": ["Against 15 barriers of small molecules on Ru, Rh, Ir and NiAl, derived from measurements (three are those of functionals that match molecular beams, one of them RPBE), the mean absolute error was 0.41 eV (46% of the mean size) in rev-vdW-DF2, 0.50 (55%) in r²SCAN+rVV10, 0.35 (39%) in optB88-vdW and 0.16 (18%) in RPBE. On average rev-vdW-DF2 put the 7 from the gas 0.56 eV (77%) too low, the 5 splittings on the surface 0.29 eV (31%) too low and the 3 recombinations 0.28 eV (22%) too high. In rev-vdW-DF2, 29 differences between them of over 0.2 eV (0.87 on average) were 58% off, and 86% had the right sign. So rev-vdW-DF2 missed our pass mark (0.2 eV and 25%, with differences under 50% off and 85% right in sign). RPBE met it. Trends between faces are barely tested. No measured case had a halogen, a precursor or a large ligand, or was on Mo or a silicide.", "In all 26 whole reactions that were checked against tabulated enthalpies (of metal halides, carbonyls and RuO₄), all four methods put the way from the gaseous precursor to the film too far uphill, by a mean 1.6 to 1.9 eV a molecule (47% to 57% of the mean size). Their spread doesn't show this error, and how it's shared among the steps is unknown.", "A random 162 steps were searched again on PET-MAD alone, about three times as hard and from another seed. In rev-vdW-DF2 its top was over 0.1 eV lower (about 14% of a typical barrier) in 24, and that much higher in 11. Only 10 of the lower ones were converged saddles that lead to the products, and those were at most 0.5 eV lower.", "As a test of the program alone, VASP made r²SCAN+rVV10 single points on the same structures for 1099 steps of smaller fragments without spin. Its barriers differed from our DFT code's by a mean 0.004 eV (0.6% of their mean size), and by at most 0.03."], "outcome": "The top is a saddle that was converged on DFT's forces, with a negative curvature along its mode. DFT relaxations from its two sides gave the structures before and after it. Those could stop at 0.05 eV/Å, so either may be a shelf and no true minimum.", "top_above_the_reactants_eV": {"rev-vdW-DF2": 3.23, "r²SCAN+rVV10": 3.64, "optB88-vdW": 3.33, "RPBE": 3.28, "range": "0.41 eV, 12% of their mean size (0.41 eV without RPBE)"}, "rates": {"about": "By transition-state theory, at kT/h over the highest in free energy of the top and the two sides, with no tunnelling, diffusion or count of equivalent paths. Where two fragments meet, a constant is per site, and is to be multiplied by both coverages. The adsorbate's atoms vibrate harmonically on a rigid slab, with imaginary modes and those under 50 cm⁻¹ raised to that, which understates the entropy of what is loosely bound.", "°C": [200, 300, 400], "forward": {"rev-vdW-DF2_zero_point_change_to_the_top_eV": -0.06, "rev-vdW-DF2_prefactor_over_the_top_at_300_°C_per_s": "4.1e+13", "log10_rate_constant_per_s": {"rev-vdW-DF2": [-20.3, -14.3, -10.1], "r²SCAN+rVV10": [-24.6, -17.9, -13.2], "optB88-vdW": [-21.3, -15.2, -10.8], "RPBE": [-20.8, -14.7, -10.5], "range": [4.3, 3.6, 3.1], "range_without_RPBE": [4.3, 3.6, 3.1]}}}, "in_rev-vdW-DF2": {"apart": {"HfBr4*": "Hf to 4 Hf and 1 N; Br to 1 Hf (×4)", "H*": "H to 1 Hf", "HfBr3*": "Hf to 4 Hf and 1 N; Br to 1 Hf (×3)"}, "along_the_path": {"before": {"eV_against_the_top_on_the_structures_mesh": -3.0, "parting_Hf1–Br5_Å": 2.62, "forming_Br5–H6_Å": 3.16, "bonded": "Hf to 4 Hf and 1 N; Br to 1 Hf (×4); H to 1 Hf"}, "top": {"eV_against_the_top_on_the_structures_mesh": 0.0, "parting_Hf1–Br5_Å": 3.67, "forming_Br5–H6_Å": 1.59, "bonded": "Hf to 4 Hf and 1 N; Br to 1 Hf (×3); Br to 2 Hf"}, "after": {"eV_against_the_top_on_the_structures_mesh": -0.33, "parting_Hf1–Br5_Å": 4.68, "forming_Br5–H6_Å": 1.53, "bonded": "Hf to 4 Hf and 1 N; Br to 1 Hf (×4)"}}, "at_the_top": {"bonds_to_the_slab_Å": {"Hf1–N(s)": [2.1], "Hf1–Hf(s)": [3.11, 3.12, 3.16, 3.17], "Br2–Hf(s)": [2.77], "Br3–Hf(s)": [2.76], "Br4–Hf(s)": [2.78], "Br5–Hf(s)": [3.15, 3.2]}, "own_bonds_Å": {"Hf1–Br2": 2.64, "Hf1–Br3": 2.75, "Hf1–Br4": 2.63, "Br5–H6": 1.59}, "bader_charge_e": -0.88, "bader_charges_e": {"Hf1": 1.43, "Br2": -0.65, "Br3": -0.66, "Br4": -0.66, "Br5": -0.33, "H6": -0.0}, "work_function_eV": {"clean": 2.87, "with_it": 3.8}, "d_band_centre_of_the_bonded_atoms_when_clean_eV": 1.44, "largest_move_of_a_slab_atom_Å": 0.17, "wavenumbers_cm-1": "166i 38 44 45 55 65 71 81 103 111 114 145 147 177 197 201 278 1329", "structure_Å": "Hf1 0.00 0.00 2.11; Br2 -1.11 -2.31 2.73; Br3 2.41 -1.15 2.74; Br4 1.02 2.34 2.75; Br5 -3.57 0.56 2.72; H6 -5.12 0.66 3.06; Hf(s) -2.04 1.05 0.01; Hf(s) 1.07 2.09 -0.02; Hf(s) 2.13 -1.00 0.00; Hf(s) -0.98 -2.04 -0.03; N(s) 0.05 0.02 0.01; Hf(s) -5.00 0.03 -0.10"}}, "notes": ["HBr* has no energy, as it relaxed to Br* + H*."], "doubts": ["Some of these results are doubtful; see the notes after them."], "notes_on_the_results": {"doubts": ["No minimum was found for HBr on this face, so the barrier leaves out the products. With HBr as a gas they lie 3.62 eV above the reactants in rev-vdW-DF2, and 0.39 eV above this top, so freeing it takes at least that much more."]}, "run_times": ["a search for a fragment's poses with the learned potential PET-MAD (85 atoms): 512 s on 16 vCPUs (AMD EPYC).", "a search for a step's saddles with the learned potential PET-MAD (86 atoms): 1,842 s on 16 vCPUs (AMD EPYC).", "rev-vdW-DF2 search for a saddle and its ends in our DFT code, with the learned potential PET-MAD choosing the steps, 2 runs (86 atoms): 2,565 to 5,079 s each on 16 vCPUs (Intel Xeon).", "rev-vdW-DF2 relaxation of a slab in our DFT code (80 atoms): 41 s on 16 vCPUs (AMD EPYC).", "rev-vdW-DF2 single point on a slab in our DFT code, with a search for lower electronic states, 3 runs (80 to 86 atoms): 50 to 1,113 s each on 16 vCPUs (AMD EPYC, Intel Xeon).", "r²SCAN+rVV10 single point on a slab in our DFT code, with a search for lower electronic states, 2 runs (80 to 86 atoms): 185 to 672 s each on 16 vCPUs (AMD EPYC, Intel Xeon).", "optB88-vdW single point on a slab in our DFT code, with a search for lower electronic states, 2 runs (80 to 86 atoms): 68 to 223 s each on 16 vCPUs (AMD EPYC, Intel Xeon).", "RPBE single point on a slab in our DFT code, with a search for lower electronic states, 2 runs (80 to 86 atoms): 60 to 73 s each on 16 vCPUs (AMD EPYC).", "searches for saddles and their ends with a learned potential, and not DFT (86 atoms): 24 s on one shared H100.", "rev-vdW-DF2 force constants of an adsorbate by finite differences in our DFT code (86 atoms): 597 s on 16 vCPUs (AMD EPYC)."]}